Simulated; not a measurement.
{"formula": "C14H16B2FeO4", "space_group": "C2/m", "property": "electric field gradients and quadrupole couplings", "method": {"name": "r²SCAN+rVV10", "program": "dft", "known_error": "In our tests on 74 crystals, 83 quadrupole couplings of various elements lay typically 10% from the measured ones, and within 25% four times in five, though small ones can be far off."}, "notes": ["The gradients are for atoms at rest. Vzz is the tensor's principal value of largest size. A coupling is the size of eQVzz/h, for the isotope's tabulated quadrupole moment Q (Stone, IAEA, INDC(NDS)-0833, 2021). A site's number counts its element's sites in the structure's order.", "Our tests had no ²H. Where water or a CH₃, NH₃ or NH₄ group turns, a measured coupling is an average, and can be far smaller.", "The remaining notes are on the crystal's structure and ground state.", "In a crystal of molecules, the gap in r²SCAN+rVV10 was typically 35 to 45% narrower than by G₀W₀ in our tests."], "caution": "Some of these results are doubtful; see the notes after them.", "structure": {"cell": {"a": 6.921, "b": 9.763, "c": 9.762, "beta": 104.93}, "sites": [["Fe", "2a", 0, 0, 0], ["H", "8j", 0.0448, 0.3774, 0.361], ["H", "8j", 0.1212, 0.2232, 0.1829], ["H", "8j", 0.1427, 0.3611, 0.9795], ["H", "8j", 0.2344, 0.3777, 0.5233], ["B", "4i", 0.0875, 0, 0.6999], ["C", "4i", 0.0727, 0, 0.2163], ["C", "8j", 0.1536, 0.1181, 0.1629], ["C", "8j", 0.1892, 0.4209, 0.4167], ["C", "8j", 0.2182, 0.4267, 0.9209], ["O", "8j", 0.1644, 0.1175, 0.6581]], "relaxed_in": "r²SCAN+rVV10", "starting_structure": "a measured one from the Crystallography Open Database"}, "values": {"sites": {"Fe": {"Vzz_1e21_V_per_m2": 11.2, "asymmetry": 0.29}, "H1": {"Vzz_1e21_V_per_m2": 2.65, "asymmetry": 0.08, "isotope": "2H", "quadrupole_coupling_size_MHz": 0.183, "highest_NQR_line_MHz": 0.141}, "H2": {"Vzz_1e21_V_per_m2": 2.97, "asymmetry": 0.06, "isotope": "2H", "quadrupole_coupling_size_MHz": 0.205, "highest_NQR_line_MHz": 0.157}, "H3": {"Vzz_1e21_V_per_m2": 3.0, "asymmetry": 0.05, "isotope": "2H", "quadrupole_coupling_size_MHz": 0.208, "highest_NQR_line_MHz": 0.159}, "H4": {"Vzz_1e21_V_per_m2": 2.67, "asymmetry": 0.06, "isotope": "2H", "quadrupole_coupling_size_MHz": 0.185, "highest_NQR_line_MHz": 0.141}, "B": {"Vzz_1e21_V_per_m2": 2.81, "asymmetry": 0.59, "Vzz_axis": "at 89° to its shortest bond (to O)", "isotope": "11B", "quadrupole_coupling_size_MHz": 2.76, "highest_NQR_line_MHz": 1.46}, "C1": {"Vzz_1e21_V_per_m2": 2.3, "asymmetry": 0.87}, "C2": {"Vzz_1e21_V_per_m2": 2.12, "asymmetry": 0.33}, "C3": {"Vzz_1e21_V_per_m2": 4.31, "asymmetry": 0.26}, "C4": {"Vzz_1e21_V_per_m2": 1.94, "asymmetry": 0.21}, "O": {"Vzz_1e21_V_per_m2": 14.7, "asymmetry": 0.21, "isotope": "17O", "quadrupole_coupling_size_MHz": 9.07, "highest_NQR_line_MHz": 2.7}}}, "ground_state": {"method": "r²SCAN+rVV10", "program": "dft", "energy_above_hull_meV_per_atom": 244, "magnetic_order": "none"}, "notes_on_the_results": {"notes": ["By Löwdin's projections, B's p orbital along the axis of Vzz holds 0.52 electrons, and the two across it 0.66 each on average. These counts move charge from anions to cations, so they compare only between sites with like neighbours, and to about 0.03 electron. In our tests an imbalance of under 0.2 electron followed the gradient poorly.", "Where the asymmetry is near 1, Vzz's sign and axis say little.", "The remaining notes are on the crystal's structure and ground state.", "Its volume ends 6% smaller than in the measured structure from which it began. The calculation leaves out thermal and zero-point expansion."]}, "run_times": {"this_property": ["r²SCAN+rVV10 single point with electric field gradients (37 atoms, 135 k-points): 11 s on 16 vCPUs (AMD EPYC).", "r²SCAN+rVV10 single point (37 atoms, 135 k-points): 16 s on 16 vCPUs (AMD EPYC).", "Together these used 7.2 vCPU-minutes."]}}